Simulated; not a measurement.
{"formula": "BaHfS3", "space_group": "Pnma", "property": "band gap", "method": {"name": "HSE06, without phonons or spin–orbit coupling, but for the values that name the coupling", "program": "dft", "known_error": "In our tests on 150 semiconductors to which it gave 1 to 4 eV, HSE06 missed the measured gap by 0.3 eV on average, and was up to about 1 eV too narrow in ionic ones."}, "notes": ["The change that spin–orbit coupling makes to the gap is from HSE06 made self-consistent with it.", "The remaining notes are on the crystal's structure and ground state.", "A crystal with this formula and space group has been made, but this one began from another, predicted structure, and needn't have the same arrangement of atoms."], "structure": {"cell": {"a": 8.785, "b": 3.864, "c": 14.423}, "sites": [["Ba", "4c", 0.0638, 0.25, 0.1751], ["Hf", "4c", 0.3364, 0.25, 0.9418], ["S", "4c", 0.2185, 0.25, 0.7897], ["S", "4c", 0.3269, 0.25, 0.5049], ["S", "4c", 0.4793, 0.25, 0.1022]], "relaxed_in": "r²SCAN", "starting_structure": "a calculated one from the Materials Project"}, "values": {"band_gap_eV": 1.67, "gap_type": "direct", "valence_top_at": "Γ", "conduction_bottom_at": "Γ", "least_direct_gap_eV": 1.67, "band_gap_with_spin_orbit_eV": 1.66, "least_direct_gap_with_spin_orbit_eV": 1.66}, "ground_state": {"method": "r²SCAN", "program": "dft", "energy_above_hull_meV_per_atom": 0, "band_gap_eV": 1.18, "band_gap_with_spin_orbit_eV": 1.17, "magnetic_order": "none"}, "run_times": {"this_property": ["HSE06 single point with band energies (20 atoms, 32 k-points, bands at 2 k-points): 31 s on 32 vCPUs (AMD EPYC).", "HSE06 single point (20 atoms, 10 k-points): 15 s on 16 vCPUs (AMD EPYC).", "HSE06+SOC single point (20 atoms, 10 k-points): 2.1 min on 16 vCPUs (AMD EPYC).", "Together these used 54 vCPU-minutes."]}}